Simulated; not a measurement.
{"formula": "Sc3N2", "space_group": "R-3m", "property": "orbital make-up of the electronic states", "method": {"name": "r²SCAN, with Löwdin's projections of the states", "program": "our DFT code", "known_error": "In our tests on 61 crystals, our DFT code and VASP agreed within 0.05 eV on a centre and 1 point on a share nine times in ten, but another choice of orbitals often changes a share by 10 to 60% of itself, and typically moves a centre by 0.1 eV, or by 0.3 for an early metal's d and 0.7 for a metal's p."}, "notes": ["Our DFT code projects the states on free atoms' orbitals, made orthogonal by Löwdin's method, and our own script averages over energy, so counts and shares are approximate.", "A shell's centre is the mean energy of the middle 80% of its filled states, over all its element's atoms, and its marks are the means around their 10% and 90% points. Its count includes its share of the bonds, so a formally empty shell has one too.", "What a shell has below the lowest energy that is counted, as in the 2s bands of N, O and F, is left out, so its count can be short.", "Energies are from the Fermi level, and states are counted down to −12 eV. A shell may have gaps between its marks, so its centre is a mean and needn't be a level. Weight in a distant band can pull a mark far out, and the centre too.", "Densities of states are of both spins, and are converged to about 5%, except beside narrow peaks and in dips. Those at the Fermi level are averaged over about 0.1 eV, so beside a steep edge they take in its tail.", "The rest of the states lies in shells that aren't named, such as most elements' outer s, or in no orbital, as between the atoms. Most metals' empty p shells aren't projected on, so their neighbours' counts and shares take in part of that weight.", "The d shell of Sc is wide enough to take in part of the neighbours' states, so its weight in the filled states and at the Fermi level can be too high."], "caution": "The crystal's structure or ground state is in some doubt; see the notes after the results.", "values": {"filled_shells": {"Sc 3d": {"electrons_per_atom": 1.6, "centre_eV": -2.77, "lower_mark_eV": -5.1, "upper_mark_eV": -0.3}, "N 2p": {"electrons_per_atom": 4.2, "centre_eV": -4.12, "lower_mark_eV": -5.3, "upper_mark_eV": -3.2}}, "states_at_the_fermi_level_per_eV_per_atom": 0.51, "mean_states_per_eV_per_atom_in_ranges_from_the_fermi_level": {"−1.5 to 0 eV": 0.32, "−0.3 to 0 eV": 0.35, "0 to 0.3 eV": 0.37, "0 to 1.5 eV": 0.48}, "shares_at_the_fermi_level_percent": {"Sc 3d": 91, "N 2p": 3, "the rest": 6}, "states_at_the_fermi_level_per_eV_per_atom_of_its_element": {"Sc 3d": 0.78, "N 2p": 0.037}}, "structure": {"cell": {"a": 3.208, "c": 23.96}, "sites": [["Sc", "3a", 0, 0, 0], ["Sc", "6c", 0, 0, 0.2292], ["N", "6c", 0, 0, 0.3891]], "relaxed_in": "r²SCAN", "starting_structure": "a calculated one, made by putting other elements into a structure from the Materials Project or the Crystallography Open Database and relaxing it with the learned potential PET-OMat"}, "ground_state": {"method": "r²SCAN", "program": "our DFT code", "energy_above_hull_meV_per_atom": 24, "magnetic_order": "antiferromagnetic"}, "notes_on_the_results": {"notes": ["Within 1.5 eV of the Fermi level the density of states, per eV and atom and averaged over about 0.1 eV, is highest (1.06) at +0.70 eV. It stays above half of that from +0.53 to +0.88 eV. Within 1.5 eV of the Fermi level it is lowest (0.16) at +0.40 eV.", "The remaining notes are on the crystal's structure and ground state.", "Another structure of this formula, one from Alexandria in space group P-3m1, lies 11 meV per atom below the crystal.", "Only some starts reach its moments, and DFT often gives such a metal moments that the real one lacks, so this one's may not be real."]}, "run_times": {"this_property": ["Our DFT code, r²SCAN single point with density of states (5 atoms, 13×13×13 k-mesh, 24×24×24 k-mesh for the density of states, spin-polarised): 60 s on 16 vCPUs (AMD EPYC)."]}}